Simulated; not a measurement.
{"formula": "RbK2NaBr4", "space_group": "Cmcm", "property": "Bader charges", "method": {"name": "r²SCAN+rVV10, with Bader's analysis of the density", "program": "our DFT code", "known_error": "In our tests on over 100 crystals, our DFT code's and VASP's mean charges of an element differed by 0.01 e in the median, and by about 0.3 e at most, in perchlorates, where our DFT code's match a calculation with all the electrons."}, "notes": ["A Bader charge is not an oxidation state: in a salt it's usually smaller, and in an alloy it also counts how the atoms share the space.", "Our own script averages the atoms' charges, and gives any maximum of the density on a bond between two like atoms of a non-metal or metalloid to those atoms.", "The remaining notes are on the crystal's structure and ground state.", "The gap of a halide in r²SCAN+rVV10 is typically 25 to 35% too narrow, by our tests."], "values": {"mean_charges_e": {"Rb": 0.86, "K": 0.84, "Na": 0.86, "Br": -0.85}, "mean_basin_volumes_Å3": {"Rb": 31.4, "K": 21.9, "Na": 10.1, "Br": 49.4}}, "structure": {"cell": {"a": 4.681, "b": 15.513, "c": 15.697}, "sites": [["Rb", "4c", 0, 0.1257, 0.25], ["K", "8f", 0, 0.37, 0.0492], ["Na", "4c", 0, 0.8615, 0.25], ["Br", "4a", 0, 0, 0], ["Br", "4c", 0, 0.458, 0.25], ["Br", "8f", 0, 0.2617, 0.6231]], "relaxed_in": "r²SCAN+rVV10", "starting_structure": "a calculated one from the Alexandria database"}, "ground_state": {"method": "r²SCAN+rVV10", "program": "our DFT code", "energy_above_hull_meV_per_atom": 56, "magnetic_order": "none"}, "run_times": {"this_property": ["Our DFT code, r²SCAN+rVV10 single point with Bader charges (16 atoms, 80 k-points): 26 s on 16 vCPUs (Intel Xeon)."]}}